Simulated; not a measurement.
{"formula": "Y2AsP", "space_group": "R-3m", "property": "Bader charges", "method": {"name": "r²SCAN, with Bader's analysis of the density", "program": "our DFT code", "known_error": "In our tests on over 100 crystals, our DFT code's and VASP's mean charges of an element differed by 0.01 e in the median, and by about 0.3 e at most, in perchlorates, where our DFT code's match a calculation with all the electrons."}, "notes": ["A Bader charge is not an oxidation state: in a salt it's usually smaller, and in an alloy it also counts how the atoms share the space.", "Our own script averages the atoms' charges, and gives any maximum of the density on a bond between two like atoms of a non-metal or metalloid to those atoms.", "Electrons between the atoms, as in an electride, count as an atom's unless the density has a maximum there."], "structure": {"cell": {"a": 4.067, "c": 19.942}, "sites": [["Y", "6c", 0, 0, 0.248], ["As", "3a", 0, 0, 0], ["P", "3b", 0, 0, 0.5]], "relaxed_in": "r²SCAN", "starting_structure": "a calculated one from the Alexandria database"}, "values": {"mean_charges_e": {"Y": 1.85, "As": -1.81, "P": -1.89}, "mean_basin_volumes_Å3": {"Y": 15.3, "As": 33.1, "P": 31.5}}, "ground_state": {"method": "r²SCAN", "program": "our DFT code", "energy_above_hull_meV_per_atom": 3, "magnetic_order": "none"}, "run_times": {"this_property": ["Our DFT code, r²SCAN single point with Bader charges (4 atoms, 2,048 k-points): 14 s on 4 vCPUs (AMD EPYC)."]}}